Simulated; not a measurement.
{"formula": "LaNiPO", "space_group": "P4/nmm", "property": "band gap", "method": {"name": "HSE06, without phonons or spin–orbit coupling", "program": "dft", "known_error": "In our tests HSE06 closed several narrow gaps, of up to 0.3 eV, and an optical one of 0.75 eV. A zero can also be false where the real crystal has a lower symmetry."}, "notes": ["The calculation keeps the crystal's symmetry, so it could miss a gap that needs orbitals or charges to order, or atoms to pair."], "structure": {"origin_choice": 2, "cell": {"a": 4.014, "c": 8.228}, "sites": [["La", "2c", 0.25, 0.25, 0.3482], ["Ni", "2a", 0.75, 0.25, 0], ["P", "2c", 0.25, 0.25, 0.8783], ["O", "2b", 0.75, 0.25, 0.5]], "relaxed_in": "r²SCAN", "starting_structure": "a calculated one from the Materials Project"}, "values": {"band_gap_eV": 0.0}, "measured": ["Measured: band gap 0 eV (ZrCuSiAs type, a metal, no gap).", "Measured: band gap 0 eV (a metal, no gap)."], "ground_state": {"method": "r²SCAN", "program": "dft", "energy_above_hull_meV_per_atom": 0, "band_gap_eV": 0.0, "magnetic_order": "none"}, "run_times": {"this_property": ["HSE06 single point with band energies (8 atoms, 128 k-points, bands at 4 k-points): 83 s on 16 vCPUs (AMD EPYC).", "HSE06 single point (8 atoms, 128 k-points): 40 s on 16 vCPUs (AMD EPYC).", "Together these used 33 vCPU-minutes."]}}